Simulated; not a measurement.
{"formula": "TiMoSi4", "space_group": "C2/m", "property": "orbital make-up of the electronic states", "method": {"name": "r²SCAN, with Löwdin's projections of the states", "program": "our DFT code", "known_error": "In our tests on 61 crystals, our DFT code and VASP agreed within 0.05 eV on a centre and 1 point on a share nine times in ten, but another choice of orbitals often changes a share by 10 to 60% of itself, and typically moves a centre by 0.1 eV, or by 0.3 for an early metal's d and 0.7 for a metal's p."}, "notes": ["Our DFT code projects the states on free atoms' orbitals, made orthogonal by Löwdin's method, and our own script averages over energy, so counts and shares are approximate.", "A shell's centre is the mean energy of the middle 80% of its filled states, over all its element's atoms, and its marks are the means around their 10% and 90% points. Its count includes its share of the bonds, so a formally empty shell has one too.", "Energies are from the Fermi level, and states are counted down to −17 eV. A shell may have gaps between its marks, so its centre is a mean and needn't be a level. Weight in a distant band can pull a mark far out, and the centre too.", "Densities of states are of both spins, and are converged to about 5%, except beside narrow peaks and in dips. Those at the Fermi level are averaged over about 0.1 eV, so beside a steep edge they take in its tail.", "The rest of the states lies in shells that aren't named, such as most elements' outer s, or in no orbital, as between the atoms. Most metals' empty p shells aren't projected on, so their neighbours' counts and shares take in part of that weight."], "values": {"filled_shells": {"Ti 3d": {"electrons_per_atom": 3.2, "centre_eV": -1.69, "lower_mark_eV": -6.1, "upper_mark_eV": -0.4}, "Mo 4d": {"electrons_per_atom": 5.6, "centre_eV": -2.66, "lower_mark_eV": -7.0, "upper_mark_eV": -0.9}, "Si 3p": {"electrons_per_atom": 2.7, "centre_eV": -4.03, "lower_mark_eV": -9.2, "upper_mark_eV": -1.0}}, "states_at_the_fermi_level_per_eV_per_atom": 0.3, "mean_states_per_eV_per_atom_in_ranges_from_the_fermi_level": {"−1.5 to 0 eV": 0.67, "−0.3 to 0 eV": 0.32, "0 to 0.3 eV": 0.29, "0 to 1.5 eV": 0.27}, "shares_at_the_fermi_level_percent": {"Ti 3d": 45, "Si 3p": 26, "Mo 4d": 19, "the rest": 9}, "states_at_the_fermi_level_per_eV_per_atom_of_its_element": {"Ti 3d": 0.81, "Mo 4d": 0.34, "Si 3p": 0.12}}, "structure": {"cell": {"a": 8.608, "b": 3.167, "c": 6.506, "beta": 112.1}, "sites": [["Ti", "2a", 0, 0, 0], ["Mo", "2c", 0, 0, 0.5], ["Si", "4i", 0.3335, 0, 0.1726], ["Si", "4i", 0.3341, 0, 0.6639]], "relaxed_in": "r²SCAN", "starting_structure": "a calculated one from the Alexandria database"}, "ground_state": {"method": "r²SCAN", "program": "our DFT code", "energy_above_hull_meV_per_atom": 99, "magnetic_order": "none"}, "notes_on_the_results": {"notes": ["Within 1.5 eV of the Fermi level the density of states, per eV and atom and averaged over about 0.1 eV, is highest (1.05) at −1.30 eV. It stays above half of that from −2.48 to −0.68 eV, which reaches beyond those 1.5 eV. Within 1.5 eV of the Fermi level it is lowest (0.17) at +1.05 eV."]}, "run_times": {"this_property": ["Our DFT code, r²SCAN single point with density of states (6 atoms, 12×12×12 k-mesh, 22×22×22 k-mesh for the density of states): 46 s on 16 vCPUs (Intel Xeon)."]}}